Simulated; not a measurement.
{"formula": "BaLaMgRuO6", "space_group": "I-4", "property": "electronic permittivity and Born charges", "method": {"name": "HSE06 perturbation theory, with the ions held, on the structure from r²SCAN, in its magnetic order and averaged over that order's domains", "program": "dft", "known_error": "In our tests of HSE06 on 15 magnetic insulators, beside four in which it gave no value or didn't finish, the electronic permittivity was typically 6% from the measured one, and no crystal's mean error was much over 10%, except in two compounds of Eu, whose values were 20 and 51% too high, but no tested crystal had a moment on a 4d or 5d metal."}, "notes": ["The indices and the reflectance, at normal incidence, hold well below the gap and above the vibrations, and the polarisability is by Clausius and Mossotti's relation. A single permittivity is a mean over directions, and the single index and the reflectance follow from the mean electronic permittivity. The principal indices are listed lowest first, and the birefringence is their spread.", "Tensors have x along a and y in the plane of a and b, and a Born tensor is that of the atom at its site's listed position, with a row for each direction of the field. An element's sites are numbered in the structure's order.", "The remaining notes are on the crystal's structure and ground state.", "r²SCAN can choose the wrong magnetic order, or give one to a crystal that really has none."], "caution": "Some of these results are doubtful; see the notes after them.", "structure": {"cell": {"a": 5.605, "c": 8.063}, "sites": [["Ba", "2a", 0, 0, 0], ["La", "2b", 0, 0, 0.5], ["Mg", "2c", 0, 0.5, 0.25], ["Ru", "2d", 0, 0.5, 0.75], ["O", "4f", 0, 0.5, 0.5074], ["O", "8g", 0.2007, 0.215, 0.7346]], "relaxed_in": "r²SCAN", "starting_structure": "a calculated one from the Materials Project"}, "values": {"electronic_permittivity": 5.01, "refractive_index": 2.24, "principal_refractive_indices": [2.231, 2.231, 2.253], "birefringence": 0.022, "reflectance_below_the_gap": 0.146, "electronic_polarisability_Å3_per_formula_unit": 17.3, "electronic_permittivity_tensor": [[4.98, 0, 0], [0, 4.98, 0], [0, 0, 5.08]], "born_charges_e": [{"site": "Ba", "mean": 2.72, "tensor": [[2.66, -0.03, 0], [0.03, 2.66, 0], [0, 0, 2.84]]}, {"site": "La", "mean": 4.33, "tensor": [[4.18, -0.34, 0], [0.34, 4.18, 0], [0, 0, 4.63]]}, {"site": "Mg", "mean": 2.97, "tensor": [[2.93, 0.27, 0], [-0.27, 2.93, 0], [0, 0, 3.06]]}, {"site": "Ru", "mean": 5.25, "tensor": [[5.3, 0.27, 0], [-0.27, 5.3, 0], [0, 0, 5.16]]}, {"site": "O1", "mean": -2.51, "tensor": [[-1.88, -0.11, 0], [0.04, -2.1, 0], [0, 0, -3.55]]}, {"site": "O2", "mean": -2.56, "tensor": [[-2.28, 0.72, 0.02], [0.73, -3.26, -0.39], [0, -0.37, -2.15]]}]}, "ground_state": {"method": "r²SCAN", "program": "dft", "energy_above_hull_meV_per_atom": 14, "magnetic_order": "antiferromagnetic"}, "notes_on_the_results": {"notes": ["Where the gap without exact exchange is narrow or closed, as it is here, HSE06's electronic permittivity can be far off.", "The structure's stability wasn't tested in HSE06. In r²SCAN a vibration at Γ is imaginary, at 42i cm⁻¹.", "The remaining notes are on the crystal's structure and ground state.", "Without a U, the gap in r²SCAN of a compound with moments on an open d shell can be several times too narrow.", "The ground state leaves out spin–orbit coupling, which is strong on Ru, and can change or remove the moments, and with them the order and any gap."]}, "run_times": {"this_property": ["HSE06 single point (20 atoms, 32 k-points, spin-polarised): 55 s on 16 vCPUs (AMD EPYC).", "HSE06 DFPT permittivity and Born charges with their ground state (20 atoms, 32 k-points, further k-points of its own for the field's response, spin-polarised): 5.0 min on 32 vCPUs (AMD EPYC).", "Together these used 2.9 vCPU-hours."]}}